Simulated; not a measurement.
{"property": "adsorption energy", "adsorbate": "H", "adsorbate_name": "hydrogen atom", "adsorbate_formula": "H", "surface": "bare Pt(111)", "series": ["Adsorption of single atoms on bare Pt(111), changing the element", "Adsorption of H on the close-packed faces of bare metals, changing the metal"], "definition": "The energy of the slab with one adsorbate, less those of the relaxed clean slab and the free adsorbate, so that a negative one means binding. It has no zero-point, thermal or spin–orbit term.", "method": "Plane-wave PAW DFT, with a dipole correction and Gaussian smearing of 0.2 eV, extrapolated to none. r²SCAN+rVV10 relaxed the slabs at a cutoff of 570 eV with a Γ-centred 3×3 mesh. rev-vdW-DF2, vdW-DF2 and RPBE each relaxed the lowest structure and its references again, with no search of its own (so a looser form may be lower in it) and with the slab scaled to its own lattice, at 510 eV (570 for vdW-DF2). The free adsorbate is in a box, at Γ with 0.01 eV of smearing. The DFT code's cutoffs are the middle of a smooth edge, and its single points have its search for lower electronic states. The slab's runs have no spin, and that with the adsorbate was tested for a magnetic state.", "slab": "The slab was cut from the bulk crystal, with 4 atomic layers. The lowest 2 are held at the bulk's places. Its cell has 64 Pt, and one adsorbate on one side, which is 0.94 per nm².", "search": "The learned potential PET-MAD with D3 and another learned potential proposed poses from 128 starts and 8 further moves. DFT took a few steps in 6 trials, and went on to relax 3. The search didn't look for reactions with the surface or for sites beneath it, which may lie lower. Starts were put in contact, so a barrier may lie between the gas and a structure here.", "known_errors": "Against 21 measured energies of atoms, CH₃, CO and NO on late transition metals, most at a higher coverage than ours, r²SCAN+rVV10 failed our check. It missed them by 0.55 eV on average (23% of their mean), always binding too strongly, and changes between like cases by 0.14 eV (38%). The other methods' errors in the energies were 20% in rev-vdW-DF2, 8% in vdW-DF2 and 8% in RPBE. For CO and NO alone r²SCAN+rVV10's error was 51%, and it put CO on another site on 4 of 5 metals where it is measured on top. Against the RPA on its own structures, on Cu, Ru, Mo and TiN, r²SCAN+rVV10 bound molecules more strongly by 0.42 eV on average (44%, in 38 cases), and atoms and radicals by 0.45 eV (12%, in 17). rev-vdW-DF2 did so by 21% and 13%. In 70 random cases, two searches that were at least as thorough as this one differed by over 0.05 eV in five (by up to 1.2 eV, or about 50%), and in a sixth only one of them found a minimum with the molecule whole. So a lower structure is missed in a few per cent or more. In 25 cases, 1.3 to 2 times the area moved the energy by 0.02 eV on average (1%), and 0.19 at most. On ten metallic faces two more held layers moved CO's and O's energies by 0.06 eV on average (2%), and by 0.13 at most.", "notes": ["The energies here count from the unsheared slab, with the crystal's own stacking."], "doubts": ["Some of these results are doubtful; see the notes after them."], "adsorption_energy_eV": {"r²SCAN+rVV10": -2.92, "rev-vdW-DF2": -2.89, "vdW-DF2": -2.6, "RPBE": -2.64}, "agreement": "The 4 functionals agree on the sign. They span 0.32 eV, or 11% of r²SCAN+rVV10's value.", "the_same_from_half_of_H2_eV": {"r²SCAN+rVV10": -0.58, "rev-vdW-DF2": -0.46, "vdW-DF2": -0.16, "RPBE": -0.35}, "in_r²SCAN+rVV10": {"geometry": {"about": "A bond here is a distance within 0.4 Å of the sum of two covalent radii, or 0.3 Å with H.", "binding": "It is bonded to 3 Pt of the surface, in a hollow with no atom of the next layer beneath it.", "bonds_to_the_surface": {"adsorbate H to surface Pt": {"ang": [1.85, 1.85, 1.85], "bond_index_ICOBI": [0.23, 0.23, 0.23]}}, "height_of_its_lowest_H_over_the_outermost_Pt_ang": 0.89, "largest_move_in_the_slab_but_for_H_ang": {"Pt": 0.06}, "shortest_distance_to_its_periodic_images_ang": 11.1}, "parts_of_the_energy_eV": {"straining_the_slab": 0.06, "joining_the_two_in_those_shapes": -2.98}, "rVV10's_term_within_the_whole_eV": -0.04, "bader_charges_e": {"net_on_the_adsorbate's_atoms": -0.06, "at_its_closest_bonds_before_and_after": {"surface Pt": [-0.05, -0.02]}}, "work_function_clean_and_covered_eV": [5.82, 5.79], "d_band_centre_of_the_clean_site_from_the_fermi_level_eV": {"Pt": -2.36}, "moments_muB": {"free_adsorbate": 1.0, "clean_slab": 0.0, "slab_with_the_adsorbate": 0.0, "of_which_on_the_adsorbate_by_hirshfeld": 0.0}, "vibrations": {"about": "Harmonic and unscaled. The slab is fixed. Modes against the surface are rough, and those under 100 cm⁻¹ aren't listed.", "adsorbed_per_cm": [1060, 638, 633], "change_of_zero_point_energy_on_adsorption_eV": 0.14}, "other_relaxed_structures": [{"binding": "It is bonded to 1 Pt of the surface.", "closest_bonds": ["adsorbate H to surface Pt, 1.54 Å"], "energy_from_the_same_zero_eV": -2.91}, {"binding": "It is bonded to 3 Pt of the surface, in a hollow with an atom of the next layer beneath it.", "closest_bonds": ["adsorbate H to surface Pt, 1.85 Å", "adsorbate H to surface Pt, 1.85 Å"], "energy_from_the_same_zero_eV": -2.84}], "structure": {"about": "In Å, from the slab's nearest atom, with z along the outward normal.", "cell_ang": [[11.102, 0.0, 0.0], [-5.551, 9.615, 0.0], [0.0, 0.0, 24.0]], "adsorbate": ["H 0.00 1.64 0.85"], "nearest_atoms_of_the_slab": ["Pt 0.00 0.00 0.00", "Pt -1.43 2.47 0.00", "Pt 1.43 2.47 0.00", "Pt -2.80 0.03 -0.05", "Pt 2.80 0.03 -0.05", "Pt 0.00 4.88 -0.05", "Pt 1.38 0.85 -2.31", "Pt -1.39 0.85 -2.31", "Pt 0.00 3.25 -2.31", "Pt 1.39 -2.36 -0.05"]}}, "as_the_other_functionals_relaxed_it": {"rev-vdW-DF2": {"lattice_longer_by_percent": 0.7, "bond_from_its_H_to_Pt_ang": 1.87}, "vdW-DF2": {"lattice_longer_by_percent": 4.9, "bond_from_its_H_to_Pt_ang": 1.9}, "RPBE": {"lattice_longer_by_percent": 1.7, "bond_from_its_H_to_Pt_ang": 1.87}}, "orbital_levels_from_the_vacuum_eV": {"about": "An empty level within 1.2 eV of the vacuum is left out.", "r²SCAN+rVV10": {"free_adsorbate": {"highest_filled": -7.98}}}, "notes_on_the_results": {"doubts": ["In r²SCAN+rVV10, the DFT code gave the warning unconfirmed_nonmagnetic_state for the slab with the adsorbate."]}, "runs_below": "They are those on the slab with its adsorbate, and any that ran out of memory. The references' had like inputs, and are left out with their warnings. The first steps were stopped after six on purpose, which the DFT code can call a failure.", "run_times": ["relaxations with a learned potential, and not DFT (65 atoms): 6 s on one shared H100.", "search for poses with the learned potential PET-MAD-S 1.6.0 and D3 (65 atoms): 312 s on 16 vCPUs (AMD EPYC).", "r²SCAN+rVV10 first steps from several poses in the DFT code, 2 runs (65 atoms): 709 to 1,186 s each on 8 vCPUs (AMD EPYC).", "r²SCAN+rVV10 forces at displaced structures, for vibrations, in the DFT code (65 atoms): 1,203 s on 8 vCPUs (AMD EPYC).", "r²SCAN+rVV10 single point (65 atoms): 1,894 s on 16 vCPUs (AMD EPYC).", "r²SCAN+rVV10 single point, 2 runs (65 atoms): 439 to 495 s each on 8 vCPUs (AMD EPYC).", "rev-vdW-DF2 relaxation (65 atoms): 165 s on 8 vCPUs (AMD EPYC).", "rev-vdW-DF2 single point (65 atoms): 109 s on 8 vCPUs (AMD EPYC).", "vdW-DF2 relaxation (65 atoms): 256 s on 8 vCPUs (AMD EPYC).", "vdW-DF2 single point (65 atoms): 156 s on 8 vCPUs (AMD EPYC).", "RPBE relaxation (65 atoms): 172 s on 8 vCPUs (AMD EPYC).", "RPBE single point (65 atoms): 128 s on 8 vCPUs (AMD EPYC)."]}